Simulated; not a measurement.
{"formula": "AgSnO(PO4)", "space_group": "C2/c", "property": "point defect", "of": {"defect": "N on O's site", "site": ["O", "8f", 0.0905, 0.2173, 0.6317]}, "method": {"name": "r²SCAN supercell at one k-point, searched from several starting structures in PBEsol, corrected for its size, and set against HSE06's band edges", "program": "VASP 6.6.1, with our DFT code for the band edges and the permittivity, our DFT code for the search for higher spins, and pydefect 0.10.1 for the correction", "known_error": "Twenty-four acceptors' levels were 0.26 eV from measured ones on average, and mostly too deep, and localised holes were up to 0.8 eV too deep; formation energies were 0.5 eV off for Schottky and Frenkel pairs, nearly all in halides, and a like calculation of neutral oxygen vacancies was 0.8 eV off."}, "notes": ["The remaining notes are on the crystal's structure and ground state.", "r²SCAN puts Cu's and Ag's filled d levels too high, so such a compound's gap is typically 0.8 to 1.5 eV too narrow, and can close."], "caution": "Some of these results are doubtful; see the notes after them.", "structure": {"cell": {"a": 6.944, "b": 8.795, "c": 7.253, "beta": 116.1}, "sites": [["Ag", "4e", 0, 0.3363, 0.25], ["Sn", "4a", 0, 0, 0], ["P", "4e", 0, 0.6818, 0.25], ["O", "4e", 0, 0.0827, 0.25], ["O", "8f", 0.0905, 0.2173, 0.6317], ["O", "8f", 0.1779, 0.4233, 0.9006]], "relaxed_in": "r²SCAN", "starting_structure": "a calculated one from the Alexandria database"}, "values": {"host_band_gap_eV": 3.19, "stable_charges": null, "transition_levels": [{"charges": "+1/0", "above_valence_band_eV": null, "below_conduction_band_eV": null}, {"charges": "0/-1", "above_valence_band_eV": 1.82, "below_conduction_band_eV": 1.37, "kind": "hole localised at the defect"}], "formation_energy_with_fermi_level_at_valence_band_top_eV": {"+1": null, "0": 4.1, "-1": 5.92}, "formation_energy_with_fermi_level_in_mid_gap_eV": null, "growth_for_these_energies": {"chemical_potentials_from_elements_at_0_K_eV": {"N": -1.03, "O": -0.89}, "in_equilibrium_with": ["the phases into which the crystal would decompose, in its place", "elemental Ag", "N₂ gas at 1000 K and 1 bar", "solid SnO₂ from the Materials Project", "solid Ag₃PO₄ (structure by analogy)", "solid AgSn₂(PO₄)₃ (structure by analogy)"]}, "unpaired_electrons": {"+1": null, "0": 1, "-1": 0}, "capture_of_a_carrier": {"charge_before": 0, "captures": "electron", "zero_phonon_line_eV": 1.37, "relaxation_energy_eV": 0.82, "mean_phonon_energy_meV": 72, "huang_rhys_factor": 11.5, "classical_barrier_to_nonradiative_capture_eV": 0.09, "emission_peak_if_radiative_eV": null, "emission_width_at_300_K_eV": null}}, "ground_state": {"method": "r²SCAN", "program": "our DFT code", "energy_above_hull_meV_per_atom": 30, "magnetic_order": "none"}, "notes_on_the_results": {"notes": ["Charges from +1 to −1 were calculated, in a supercell of 80 atoms whose images lie 10.3 Å apart. There, at one mean-value k-point, away from Γ, VASP relaxed eleven defect structures with PBEsol, and then, with r²SCAN, the best at each charge that the defect held. A relaxation stops, often at its first step in the second functional, once it is predicted to gain under 4 meV more in the first or 8 meV in the second, and that gain is counted. One that runs out of steps may have up to 50 meV left. The size correction (after Kumagai and Oba) uses a static permittivity of 8.1 to 11.5 by axis. Of three sites it is on the one that is lowest at a charge of −1, by 0.01 and 0.42 eV in PBEsol. Its other charges were started only there, and on another site its levels may differ.", "Aligned by the mean electrostatic potential, HSE06's valence-band top lies 0.94 eV below r²SCAN's, and its conduction-band bottom 0.35 eV above r²SCAN's, whose gap is 1.91 eV with the supercell's settings. These values leave out spin–orbit coupling, which narrows the ground state's gap by 0.06 eV. Unless it is said below, a deep level stays put while those edges move, so its depth changes by that edge's shift.", "At the level (0/−1) the hole is localised on a single Ag (one with 1 N and 3 O neighbours). Its energy is taken from the orbital that it empties, in the distorted cell with that orbital filled, since r²SCAN would spread it out, and moves with the valence-band top from r²SCAN to HSE06.", "At a charge of −1, it has 1 P at 1.58 Å and 1 Sn at 2.05 Å, where O had 1 P at 1.55 Å and 1 Sn at 2.11 Å. At a charge of +1, with two unpaired electrons and 63% of the atoms' spin on one N and two Ag, it has 1 P at 1.66 Å, 1 Sn at 2.15 Å and 2 Ag at 2.22 Å, where O had 1 P at 1.55 Å and 1 Sn at 2.11 Å. At a charge of 0 the defect has the localised hole. 60% of its orbital is on one Ag, with 17% on one N and 7% on one O nearby. The Ag's 3 bonds to O, of 2.31 to 2.52 Å, change by between −0.13 and +0.04 Å, and its bond to N, of 2.36 Å, shortens by 0.19 Å.", "By these energies the crystal can't form from O₂ at 1000 K and 1 bar (−1.10 eV for O), so, of the growths that its competing phases allow, the one that needs the least of that gas is taken, whether or not it is the best. These energies put the crystal 30 meV per atom above its competing phases of other formulas, so it is taken as level with them, which narrows the chemical potentials' range or fixes them.", "Where a closed shell's last filled and first empty orbitals lay close in energy and were at least partly localised, our DFT code relaxed it in r²SCAN both without spin and as a triplet. For the charge of +1, where they lay 0.11 eV apart, the triplet was then relaxed in VASP too, and there it lies 0.21 eV lower than the closed shell, and so takes its place. No state with opposed spins and no net moment was sought.", "At a charge of 0 the defect can capture an electron from the conduction-band bottom, which frees 1.37 eV. The atoms then move, by 2.4 amu^½ Å in mass-weighted distance, and give 0.82 eV to phonons, so the emission peaks at 0.55 eV. Of that relaxation, 0.35 eV is the correction for the cell's size, mostly for the ions' polarisation beyond it. The motion and its forces are only those within the cell. By the forces that set off that motion, the phonons' mean energy is 72 meV, and so the Huang–Rhys factor is 11. That makes the band 0.57 eV wide at half its height in the cold, and 0.61 eV at 300 K. The two states' parabolas cross 0.09 eV up, which is the classical barrier to capture without light. Any error in HSE06's gap passes into these energies. Stiff modes rule the phonons' mean energy, so the Huang–Rhys factor is a lower bound. By these energies so much of what the capture frees goes to phonons that it would hardly give light, so its peak and width are only for information. In our tests in GaN, this method's emission peaks were 0.15 to 0.9 eV too low.", "This method gives each carrier all of its band edge's move from r²SCAN to HSE06, or none of it, though a carrier may really take a part. Carriers that several atoms near the defect share are given none, which may leave the calculated state too low at a charge of +1. So the energy at a charge of +1 turns on that, and isn't settled. That leaves the list of stable charges and the level (+1/0) unsettled.", "At a charge of +1 the second hole comes out 1.09 eV less deep than the first, but from plain r²SCAN, which tends to spread such carriers. So that charge may well lie lower, and its energy and levels aren't settled. That charge may be the lowest in mid-gap, so the energy there isn't settled. By this method a hole also traps itself in the perfect crystal, by 0.87 eV, so no more than the rest of its depth binds it to the defect.", "These numbers aren't settled, and are only for information. In mid-gap the formation energy came out at 4.10 eV.", "By this method, the last hole at a charge of +1 is bound hardly more deeply, if at all, than one that traps itself in the perfect crystal, which gains 0.87 eV with its self-interaction avoided. So it may belong or pass to the host, and that charge may not be stable. Each charge's spin was chosen at a k-point that splits degenerate levels, and in PBEsol unless another came close there or a triplet was run as above, so a higher one may be the true one. Only the nearest neighbours are listed, so longer bonds may be left out. HSE06 often makes so wide a gap too narrow, by a few tenths of an eV or, in the widest, by over 2 eV, so levels may lie further from one edge or both than is given, and one just inside the true gap may be missed. The edges' error also passes into the formation energies of charged states, and of those with a shallow or localised carrier.", "With two or more holes, this defect may have a lower structure than the search found, since the atoms around it can then bond or move in more ways than were tried. So the values that this is likeliest to change aren't given, and the others are for the structures that were found."]}, "run_times": {"this_property": ["Our DFT code, r²SCAN single point (16 atoms, 48 k-points): 16 s on 4 vCPUs (Intel Xeon).", "Our DFT code, HSE06 single point with band energies (16 atoms, 48 k-points, bands at 2 k-points): 29 s on 16 vCPUs (AMD EPYC).", "Our DFT code, r²SCAN single point with band energies (16 atoms, 100 k-points, bands at 4 k-points): 20 s on 4 vCPUs (Intel Xeon).", "Our DFT code, r²SCAN DFPT Γ-point phonons, permittivity and Born charges with their ground state (16 atoms, 84 k-points, further k-points of its own for the field's response): 1.9 min on 16 vCPUs (Intel Xeon).", "pydefect, finite-size charge corrections, 21 runs: 2 to 4 s each on 4 vCPUs (AMD EPYC), summing to 57 s.", "Our DFT code, r²SCAN relaxation of a supercell's atoms, to compare its spins, 2 runs (80 atoms, 1 k-point): 4.1 min (2 steps) and 11 min (spin-polarised, 5 steps) on 4 vCPUs (Intel Xeon).", "Its runs, timed or not, include those on the perfect crystal, and any on an element, but not those behind its hull of competing phases."]}}